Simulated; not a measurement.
{"material": "amorphous Nb₆₂Ti₂₃Zr₁₅ oxide", "nominal_atomic_percent": {"Nb": 18.73, "O": 69.79, "Ti": 6.95, "Zr": 4.53}, "how_its_cells_were_made": "The learned potential PET-MAD-S 1.6 cooled 6 melts of about 100 atoms (starting temperature 3100 to 3600 K) at 68 to 80 K/ps, with its pressure corrected to DFT's, to 45% of their starting temperature, and then to 300 K in a few ps. VASP, in r²SCAN+rVV10 without spin, then relaxed each glass's atoms and volume at 0 K. Springs kept the hot anions from pairing. So fast a quench leaves more disorder than a real glass has, and the composition may really crystallise or unmix.", "cell": "Number 3 of 6. One cell's values scatter about the glass's.", "atoms_in_the_cell": {"Nb": 18, "O": 69, "Ti": 7, "Zr": 5}, "structure": {"method": "A learned potential's quench, last relaxed in r²SCAN+rVV10 by our DFT code.", "cubic_cell_side_angstrom": 11.085, "positions_angstrom": {"Nb": [[6.17, 2.85, 0.89], [7.53, 7.73, 8.11], [1.46, 9.48, 10.27], [1.0, 9.39, 4.94], [3.38, 1.31, 3.52], [6.69, 11.01, 2.89], [5.86, 7.6, 1.74], [8.32, 2.07, 5.46], [0.19, 3.17, 9.71], [2.3, 7.32, 3.09], [4.21, 7.74, 9.51], [3.22, 10.27, 6.9], [3.63, 4.66, 5.16], [10.72, 3.72, 4.7], [6.25, 4.54, 6.82], [9.11, 8.09, 10.97], [2.85, 4.57, 8.38], [10.01, 6.79, 5.36]], "O": [[5.05, 7.29, 0.05], [3.25, 9.09, 8.36], [0.93, 2.47, 5.43], [0.01, 7.9, 10.39], [2.67, 8.81, 5.77], [10.25, 1.72, 10.15], [5.07, 10.4, 6.63], [7.24, 1.02, 1.34], [8.27, 4.08, 1.38], [8.94, 7.88, 4.18], [0.65, 7.52, 4.53], [6.06, 3.36, 2.66], [7.14, 3.75, 5.34], [5.9, 9.38, 2.32], [9.16, 10.24, 0.19], [6.99, 1.44, 6.93], [7.76, 9.49, 7.1], [8.58, 10.46, 2.82], [5.49, 1.15, 9.37], [9.06, 6.88, 6.92], [5.21, 5.49, 5.09], [7.45, 8.09, 0.7], [8.97, 8.79, 9.11], [9.24, 5.31, 4.27], [8.33, 0.44, 9.11], [7.07, 3.76, 8.32], [0.35, 10.02, 8.88], [10.02, 8.43, 1.62], [8.92, 0.2, 5.78], [0.14, 5.26, 5.63], [4.46, 2.17, 0.62], [10.21, 1.21, 1.48], [9.55, 6.16, 0.3], [3.76, 3.31, 9.3], [4.84, 0.59, 2.68], [7.87, 6.62, 9.61], [9.59, 3.05, 6.3], [2.02, 9.19, 3.27], [1.36, 3.07, 8.14], [0.37, 3.53, 2.99], [4.53, 3.83, 6.93], [10.64, 1.14, 7.68], [1.86, 1.37, 2.43], [1.38, 6.61, 1.69], [2.98, 10.61, 10.45], [4.07, 7.39, 2.56], [10.78, 10.24, 3.73], [7.72, 2.5, 10.5], [1.2, 10.75, 6.32], [7.05, 9.72, 4.59], [2.45, 5.1, 6.61], [0.15, 3.98, 0.46], [2.77, 0.82, 7.91], [9.82, 4.28, 9.35], [4.02, 6.12, 8.68], [1.64, 2.15, 10.87], [2.53, 7.83, 10.48], [6.74, 1.02, 4.48], [5.89, 8.41, 8.78], [6.54, 6.34, 7.19], [2.56, 5.7, 4.05], [3.71, 3.02, 4.19], [3.2, 0.3, 4.99], [6.15, 4.43, 11.0], [0.77, 10.14, 0.76], [10.34, 9.04, 6.0], [1.49, 5.15, 9.59], [9.01, 2.72, 3.83], [6.74, 6.26, 2.65]], "Ti": [[8.85, 0.94, 0.01], [10.34, 10.17, 1.83], [9.0, 9.64, 4.52], [6.75, 10.74, 6.11], [7.01, 1.77, 8.81], [0.58, 2.35, 1.49], [1.12, 1.49, 6.99]], "Zr": [[8.17, 4.74, 10.51], [0.49, 6.09, 0.02], [9.68, 10.41, 7.86], [3.5, 1.43, 10.08], [7.65, 4.53, 3.18]]}}, "density": {"method": "The volume that VASP's r²SCAN+rVV10 gave after the learned potential's quench.", "known_error": "It was 4% from the measured density (root mean square) in 45 oxide glasses and dense films.", "g_per_cm3": 4.35}, "thermal_conductivity": {"method": "Calculated by the harmonic theory of Allen and Feldman, in r²SCAN+rVV10 without spin, by our plane-wave PAW DFT code. That relaxed the cell's atoms again at its volume, to 0.003 eV/Å, and found its force constants by perturbation theory, at 500 eV and Γ. They were interpolated to 4×4×4 wavevectors, with the long-ranged forces of the Born charges. A mode's diffusivity sums its couplings to the others by the heat flux, and we gave that sum's delta function a Gaussian's standard deviation of 1.1 meV, which is four spacings of the lower half of the modes. The modes have Bose–Einstein statistics, and the structure is frozen at every temperature. Anharmonicity, the long free paths of sound waves, any electrons' heat and a film's interfaces are left out.", "known_error": "It usually reads low, and it failed its check on films. For about 55 bulk oxide glasses at room temperature, it gave a median 0.8 of the measured value, and 0.65 to 1.1 for eight in ten. About a quarter of those were measured as diffusivities, which we multiplied by our own heat capacities. For 19 oxide and nitride films the median was 0.8 too, but that range was 0.5 to 1.6, and it predicted the changes between one laboratory's films no better than assuming none. In–Zn and In–Ga–Zn oxides read 0.45 to 0.75, and no oxide of Hf or Zr could be checked. Other temperatures are nearly unchecked, and the cold values can be much lower still, as Si₃N₄'s was at 100 K.", "at_300_k_w_per_m_k": 0.902, "along_x_y_and_z_at_300_k_w_per_m_k": [0.879, 0.887, 0.939], "by_temperature_w_per_m_k": {"100 K": 0.464, "150 K": 0.635, "200 K": 0.754, "250 K": 0.839, "300 K": 0.902, "400 K": 0.983, "500 K": 1.03, "600 K": 1.06}}, "dielectric_response": {"method": "Perturbation theory in r²SCAN+rVV10 by our DFT code, on a shifted 2×2×2 mesh, with the ions' part from the harmonic modes at Γ. One soft mode can dominate that part in a cell.", "known_error": "These weren't themselves checked against measurements. In 356 oxide cells both constants were a median 2% above those of a method in VASP, whose static constant erred by about 25% against measured oxides. That one was 1.6 to 1.8 times too high for five of nine films with much La or Zr, and only 0.4 to 0.6 of the four highest measured constants, those of Nb₂O₅, SrTa₂O₆, LaLuO₃ and a bismuth borate.", "electronic_dielectric_constant": 4.72, "static_dielectric_constant": 27.5, "mean_born_charges_e": {"Nb": 6.34, "O": -2.59, "Ti": 5.04, "Zr": 5.87}}, "run_times": ["r²SCAN+rVV10 relaxation, perturbation theory with a field and Allen–Feldman sums in our DFT code (99 atoms): 617 s on 16 vCPUs (AMD EPYC)."]}